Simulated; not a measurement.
{"formula": "USn2Se4", "space_group": "Pbam", "property": "orbital make-up of the electronic states", "method": {"name": "r²SCAN+rVV10, with Löwdin's projections of the states", "program": "our DFT code", "known_error": "In our tests on 61 crystals, our DFT code and VASP agreed within 0.05 eV on a centre and 1 point on a share nine times in ten, but another choice of orbitals often changes a share by 10 to 60% of itself, and typically moves a centre by 0.1 eV, or by 0.3 for an early metal's d and 0.7 for a metal's p."}, "notes": ["Our DFT code projects the states on free atoms' orbitals, made orthogonal by Löwdin's method, and our own script averages over energy, so counts and shares are approximate.", "A shell's centre is the mean energy of the middle 80% of its filled states, over all its element's atoms, and its marks are the means around their 10% and 90% points. Its count includes its share of the bonds, so a formally empty shell has one too.", "Energies are from the valence-band top, and states are counted down to −12 eV, or −17 for U 6d, Sn 5s, Sn 5p and Se 4p. A shell may have gaps between its marks, so its centre is a mean and needn't be a level. Weight in a distant band can pull a mark far out, and the centre too.", "In reality the 5f states of U are much changed by spin–orbit coupling and by correlation, which are left out, so their figures are only a rough guide.", "The shares of the highest filled and the lowest empty state are means over any states that are degenerate with them. Those within 0.3 eV can differ, since a flatter band nearby can outweigh that state.", "The rest of the states lies in shells that aren't named, such as most elements' outer s, or in no orbital, as between the atoms. Most metals' empty p shells aren't projected on, so their neighbours' counts and shares take in part of that weight.", "The d shell of U is wide enough to take in part of the neighbours' states, so its weight in the filled states can be too high.", "These states are calculated without spin–orbit coupling, which would split Se 4p and Sn 5p.", "The remaining notes are on the crystal's structure and ground state.", "A partly filled 5f shell has several states in r²SCAN, and a calculation can end in one that is up to 0.1 eV per atom above the lowest, with another gap and another ranking of the magnetic orders.", "The ground state's moments on uranium are the spins alone, without the orbital moments that spin–orbit coupling brings. The real moments on uranium, and their order, may be quite different, or they may vanish.", "r²SCAN puts the filled 5f levels of uranium too high and the empty ones too low, so the real gap may be much wider than r²SCAN's.", "With spin–orbit coupling a gap in r²SCAN+rVV10 is usually too narrow, so it needn't be nearer the real one than the gap without.", "r²SCAN+rVV10 can choose the wrong magnetic order, or give one to a crystal that really has none."], "caution": "The crystal's structure or ground state is in some doubt; see the notes after the results.", "values": {"filled_shells": {"U 6d": {"electrons_per_atom": 2.3, "centre_eV": null, "lower_mark_eV": null, "upper_mark_eV": -1.7}, "U 5f": {"electrons_per_atom": 2.9, "centre_eV": -0.84, "lower_mark_eV": -2.3, "upper_mark_eV": -0.2}, "Sn 5s": {"electrons_per_atom": 1.8, "centre_eV": -5.91, "lower_mark_eV": -9.1, "upper_mark_eV": -1.2}, "Sn 5p": {"electrons_per_atom": 1.7, "centre_eV": null, "lower_mark_eV": null, "upper_mark_eV": -1.5}, "Se 4p": {"electrons_per_atom": 4.4, "centre_eV": -2.86, "lower_mark_eV": -5.0, "upper_mark_eV": -1.5}}, "shares_within_0.3_eV_of_the_valence_band_top_percent": {"U 5f": 82, "Se 4p": 13, "U 6d": 3, "Sn 5p": 1, "the rest": 1}, "shares_within_0.3_eV_of_the_conduction_band_bottom_percent": {"U 5f": 84, "Se 4p": 11, "Sn 5p": 3, "U 6d": 1, "the rest": 2}, "shares_of_the_highest_filled_state_percent": {"U 5f": 81, "Se 4p": 19, "the rest": 1}, "shares_of_the_lowest_empty_state_percent": {"U 5f": 87, "Se 4p": 8, "Sn 5p": 2, "the rest": 2}, "other_spins_edge_below_the_valence_band_top_eV": 0.34, "other_spins_edge_above_the_conduction_band_bottom_eV": 0.48, "top_and_bottom_have_opposite_spins": false}, "structure": {"cell": {"a": 7.88, "b": 13.058, "c": 4.151}, "sites": [["U", "2a", 0, 0, 0], ["Sn", "4h", 0.1575, 0.3418, 0.5], ["Se", "4g", 0.1193, 0.7965, 0], ["Se", "4h", 0.2389, 0.0421, 0.5]], "relaxed_in": "r²SCAN+rVV10", "starting_structure": "a calculated one from the Alexandria database"}, "ground_state": {"method": "r²SCAN+rVV10", "program": "our DFT code", "energy_above_hull_meV_per_atom": 39, "magnetic_order": "ferromagnetic", "kind_of_order_is_decided_in_this_method": false}, "notes_on_the_results": {"notes": ["Part of U 6d lies far down, among the s bands, which pull its lower mark down to −13.1 eV, and can pull its centre too, which comes out at −4.55 eV, so neither is given as a value.", "Part of Sn 5p lies far down, among the s bands, which pull its lower mark down to −11.4 eV, and can pull its centre too, which comes out at −3.88 eV, so neither is given as a value.", "The remaining notes are on the crystal's structure and ground state.", "The magnetic order is undecided, since the lowest states are too close to rank with confidence.", "The magnetic order is in doubt, since the runs that ranked the orders may have filled the orbitals differently."]}, "run_times": {"this_property": ["Our DFT code, r²SCAN+rVV10 single point with density of states (14 atoms, 84 k-points, 490-point k-mesh for the density of states, spin-polarised): 2.3 min on 16 vCPUs (Intel Xeon)."]}}